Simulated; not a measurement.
{"formula": "In3AsP2", "space_group": "Cc", "property": "surface energy and band edges", "of": {"face": "(1 1 -1)", "terminations": ["2 In, with AsP at 0.42 Å beneath it as cut", "AsP, with 2 In at 0.47 Å beneath it as cut"]}, "method": {"name": "r²SCAN+rVV10 on a slab", "program": "dft"}, "notes": ["The cut breaks 5.1 In–As (2.62 Å) and 5.1 In–P (2.55 Å) bonds per nm², for the two new faces together.", "The slab's two sides differ, so its energy and stress are their means, and any pair of numbers is in the order of the terminations.", "The slab is bare and stoichiometric. A learned potential (PET-OMat) chose its cut."], "caution": "Some of these results are doubtful; see the notes after them.", "structure": {"cell": {"a": 7.286, "b": 12.624, "c": 7.284, "beta": 109.45}, "sites": [["In", "4a", 0, 0.083, 0], ["In", "4a", 0.0097, 0.2459, 0.5008], ["In", "4a", 0.0118, 0.4124, 0.0086], ["As", "4a", 0.3821, 0.0842, 0.1275], ["P", "4a", 0.3819, 0.2517, 0.6285], ["P", "4a", 0.3825, 0.417, 0.1282]], "relaxed_in": "r²SCAN+rVV10", "starting_structure": "a calculated one from the Alexandria database", "slab": {"atoms": 36, "thickness_A": 16.1, "surface_cell": {"a": 7.29, "b": 8.41, "gamma": 106.8}}}, "values": {"mean_surface_energy_J_per_m2": null, "ionisation_energy_eV": null, "electron_affinity_eV": null}, "ground_state": {"method": "r²SCAN+rVV10", "program": "dft", "energy_above_hull_meV_per_atom": 2, "magnetic_order": "none"}, "notes_on_the_results": {"notes": ["As cut, the slab has an electric field inside, from a polar cut or from charge that passes between its sides, and it wasn't relaxed. Another termination of this face needn't have one. Such a field tilts a slab's levels, and makes its energy depend on its thickness. So its figures are unreliable, and none is given as a value.", "The remaining notes are on the crystal's structure and ground state.", "At its size, the gap in r²SCAN+rVV10 is typically 20 to 40% too narrow, by our tests, and can be under half the real one."], "on_the_method": {"known_error": "None applies, since it gives no value."}}, "run_times": {"this_property": ["The learned potential PET-OMat, first guess at the structure, which DFT may not use (12 atoms): 8 s on 4 vCPUs (AMD EPYC).", "The learned potential PET-OMat, screening and relaxations of candidate slabs, 5 runs (at most 128 atoms): from 47 s (1 face) to 4.8 min (15 faces) on 16 vCPUs (AMD EPYC), summing to 9.2 min.", "r²SCAN+rVV10 relaxation in a fixed cell, 4 runs (cell with vacuum): from 29 s (24 atoms, 16 k-points, 4 steps) to 2.8 min (96 atoms, 4 k-points, 4 steps) on 16 vCPUs (AMD EPYC), summing to 5.5 min.", "r²SCAN+rVV10 single point, 25 runs: from 16 s (12 atoms, 112 k-points) to 4.2 min (72 atoms, 32 k-points, cell with vacuum) on 16 vCPUs (AMD EPYC), summing to 33 min.", "r²SCAN+rVV10 single point, 4 runs: from 19 s (12 atoms, 80 k-points) to 83 s (24 atoms, 9 k-points, cell with vacuum) on 4 vCPUs, summing to 2.8 min.", "r²SCAN+rVV10 single point with band energies, 2 runs (cell with vacuum): 64 s (36 atoms, 16 k-points, bands at 20 k-points) and 3.7 min (96 atoms, 9 k-points, bands at 12 k-points) on 16 vCPUs (AMD EPYC).", "r²SCAN+rVV10 single point with band energies, 2 runs (12 atoms, bands at 1 k-point): 16 s (4×4×4 k-mesh) and 18 s (60 k-points) on 4 vCPUs (AMD EPYC).", "HSE06 single point (12 atoms, 60 k-points): 45 s on 16 vCPUs (AMD EPYC).", "HSE06 single point (24 atoms, 9 k-points, cell with vacuum): 5.5 min on 16 vCPUs (AMD EPYC).", "HSE06 single point (60 atoms, 4 k-points, cell with vacuum): 36 min on 32 vCPUs (AMD EPYC).", "Together these used 35 vCPU-hours.", "These runs were for 8 cuts of its faces together."]}}